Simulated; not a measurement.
{"formula": "C4H13Na5O16P2", "space_group": "C2/c", "property": "spin–orbit splittings at the band edges", "method": {"name": "r²SCAN with spin–orbit coupling", "program": "dft", "known_error": "In our tests on 11 semiconductors with no atom heavier than tellurium, r²SCAN's split-off energies were typically 5% under the measured ones (in Carrier and Wei, arXiv:cond-mat/0403409), while its gaps are usually too narrow, and its spin splittings have had only one test against measurement (Sakano et al., arXiv:1205.3005)."}, "notes": ["The bands, and so the gap, were made self-consistent with spin–orbit coupling, with no atom moved.", "The crystal has an inversion, which with time reversal keeps every level twofold, so no band's spins are split.", "Coordinates of k are in the reciprocal axes of the conventional cell.", "The remaining notes are on the crystal's structure and ground state.", "The gap in r²SCAN+rVV10 is typically 20 to 30% too narrow, by our tests."], "structure": {"cell": {"a": 6.864, "b": 17.675, "c": 12.978, "beta": 97.39}, "sites": [["Na", "4e", 0, 0.3277, 0.25], ["Na", "8f", 0.1123, 0.1554, 0.8561], ["Na", "8f", 0.1874, 0.4854, 0.6022], ["H", "4a", 0, 0, 0], ["H", "8f", 0.0245, 0.3833, 0.4419], ["H", "8f", 0.0111, 0.2984, 0.0271], ["H", "8f", 0.1087, 0.1335, 0.1394], ["H", "8f", 0.1676, 0.2246, 0.5899], ["H", "8f", 0.1484, 0.186, 0.479], ["H", "8f", 0.1315, 0.3687, 0.8518], ["C", "8f", 0.2436, 0.1204, 0.191], ["C", "8f", 0.2447, 0.3273, 0.7145], ["P", "8f", 0.2124, 0.0283, 0.6489], ["O", "8f", 0.0034, 0.023, 0.5872], ["O", "8f", 0.0736, 0.2096, 0.5301], ["O", "8f", 0.0633, 0.3399, 0.0725], ["O", "8f", 0.1336, 0.4748, 0.4245], ["O", "8f", 0.2248, 0.0935, 0.7237], ["O", "8f", 0.2338, 0.2574, 0.732], ["O", "8f", 0.2481, 0.3567, 0.6265], ["O", "8f", 0.2425, 0.0441, 0.2251]], "relaxed_in": "r²SCAN+rVV10", "starting_structure": "a measured one from the Crystallography Open Database"}, "values": {"r²SCAN_gap_without_the_coupling_eV": 5.63, "r²SCAN_gap_with_the_coupling_eV": 5.63, "valence_top_at": "near k = (0.25, 0, −0.5)", "conduction_bottom_at": "zone-boundary point k = (0, 1, 0)", "valence_spin_splitting_meV": 0, "valence_spin_splitting_coefficient_α_eV_Å": 0, "conduction_spin_splitting_meV": 0, "conduction_spin_splitting_coefficient_α_eV_Å": 0}, "ground_state": {"method": "r²SCAN+rVV10", "program": "dft", "energy_above_hull_meV_per_atom": 75, "magnetic_order": "none"}, "notes_on_the_results": {"notes": ["Without the coupling, neither edge is a threefold level that lies clear of the other bands, so no split-off energy is given."]}, "run_times": {"this_property": ["r²SCAN single point, 2 runs (80 atoms): 11 s (16 k-points) and 24 s (75 k-points) on 16 vCPUs (AMD EPYC).", "r²SCAN single point with band energies, 2 runs (80 atoms, 16 k-points): 22 s (bands at 15 k-points) and 36 s (bands at 54 k-points) on 16 vCPUs (AMD EPYC).", "r²SCAN+SOC single point with band energies (80 atoms, 16 k-points, with a search for the band edges over many further k-points): 41 s on 16 vCPUs (AMD EPYC).", "Together these used 36 vCPU-minutes."]}}